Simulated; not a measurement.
{"formula": "CaMn2Bi2", "space_group": "P2_1/m", "property": "electric field gradients and quadrupole couplings", "method": {"name": "r²SCAN", "program": "dft", "known_error": "In our tests on 74 crystals, none a known magnet or with a U, 83 quadrupole couplings lay typically 10% from the measured ones, but small ones can be far off, and in four salts with nearly degenerate d orbitals Fe's Mössbauer splittings were mostly 1.6 to 3 times too large."}, "notes": ["The gradients are for atoms at rest. Vzz is the tensor's principal value of largest size. A coupling is the size of eQVzz/h, for the isotope's tabulated quadrupole moment Q (Stone, IAEA, INDC(NDS)-0833, 2021, and for Bi arXiv:2503.19488). A site's number counts its element's sites in the structure's order. The gradients are calculated with harder PAW data than usual, which can change the gradients at elements other than Bi by about a tenth.", "Spin–orbit coupling is left out, which can move the gradients at and beside Bi. In our tests it moved some heavy elements' by next to nothing, and Bi's in Bi₂Se₃ by over half.", "The gradients are those of the magnetic state, whose order, uneven filling of the orbitals or slight distortion can give a site a gradient or an asymmetry that the structure's symmetry forbids. Where it makes a site's atoms differ, the largest is given. An NQR line leaves out the hyperfine field of that order, which would split it.", "The remaining notes are on the crystal's structure and ground state.", "Without spin–orbit coupling, the gap in r²SCAN of a compound of Pb, Bi or Po can be far wider than the real one, as it is in PbTe and Bi₂Te₃.", "With spin–orbit coupling a gap in r²SCAN is usually too narrow, so it needn't be nearer the real one than the gap without.", "r²SCAN can choose the wrong magnetic order, or give one to a crystal that really has none."], "structure": {"cell": {"a": 7.609, "b": 4.389, "c": 7.949, "beta": 93.73}, "sites": [["Ca", "2e", 0.0162, 0.25, 0.2475], ["Mn", "2e", 0.4961, 0.25, 0.1825], ["Mn", "2e", 0.6205, 0.25, 0.579], ["Bi", "2e", 0.2603, 0.25, 0.6115], ["Bi", "2e", 0.7373, 0.25, 0.9193]], "relaxed_in": "r²SCAN", "starting_structure": "a calculated one from the Open Quantum Materials Database"}, "values": {"sites": {"Ca": {"Vzz_1e21_V_per_m2": -0.56, "asymmetry": 0.1, "isotope": "43Ca", "quadrupole_coupling_size_MHz": 0.554, "highest_NQR_line_MHz": 0.119}, "Mn1": {"Vzz_1e21_V_per_m2": 2.03, "asymmetry": 0.46, "isotope": "55Mn", "quadrupole_coupling_size_MHz": 16.2, "highest_NQR_line_MHz": 4.68}, "Mn2": {"Vzz_1e21_V_per_m2": -0.86, "asymmetry": 0.25, "isotope": "55Mn", "quadrupole_coupling_size_MHz": 6.84, "highest_NQR_line_MHz": 2.03}, "Bi1": {"Vzz_1e21_V_per_m2": -9.41, "asymmetry": 0.67, "Vzz_axis": "at 25° to its shortest bond (to Mn)", "isotope": "209Bi", "quadrupole_coupling_size_MHz": 96.0, "highest_NQR_line_MHz": 15.4}, "Bi2": {"Vzz_1e21_V_per_m2": -10.1, "asymmetry": 0.4, "Vzz_axis": "along a", "isotope": "209Bi", "quadrupole_coupling_size_MHz": 103, "highest_NQR_line_MHz": 16.9}}}, "ground_state": {"method": "r²SCAN", "program": "dft", "energy_above_hull_meV_per_atom": 33, "magnetic_order": "antiferromagnetic"}, "notes_on_the_results": {"notes": ["By Löwdin's projections, Bi1's p orbital along the axis of Vzz holds 1.43 electrons, and the two across it 1.41 each on average; Bi2's p orbital along the axis of Vzz holds 1.47 electrons, and the two across it 1.41 each on average. These counts move charge from anions to cations, so they compare only between sites with like neighbours, and to about 0.03 electron. In our tests an imbalance of under 0.2 electron followed the gradient poorly.", "The remaining notes are on the crystal's structure and ground state.", "The crystal lies 33 meV per atom above another structure of this formula, one from the Materials Project in space group P-3m1."]}, "run_times": {"this_property": ["r²SCAN single point with electric field gradients (10 atoms, 168 k-points, spin-polarised, 800 eV cutoff): 73 s on 16 vCPUs (AMD EPYC).", "r²SCAN single point (10 atoms, 168 k-points, spin-polarised): 43 s on 16 vCPUs (AMD EPYC).", "Together these used 31 vCPU-minutes."]}}